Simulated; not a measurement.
{"formula": "Mg8B5N10I", "space_group": "Imma", "property": "point defect", "of": {"defect": "Be on B's site", "site": ["B", "8h", 0, 0.1138, 0.0994]}, "method": {"name": "r²SCAN supercell at one k-point, searched from several starting structures in PBEsol, corrected for its size, and set against HSE06's band edges", "program": "VASP 6.6.1, with our DFT code for the band edges and the permittivity, and pydefect 0.10.1 for the correction", "known_error": "Twenty-four acceptors' levels were 0.26 eV from measured ones on average, and mostly too deep, and localised holes were up to 0.8 eV too deep; formation energies were 0.5 eV off for Schottky and Frenkel pairs, nearly all in halides, and a like calculation of neutral oxygen vacancies was 0.8 eV off."}, "notes": ["The remaining notes are on the crystal's structure and ground state.", "The gap in r²SCAN is typically 20 to 30% too narrow, by our tests."], "caution": "Some of these results are doubtful; see the notes after them.", "values": {"host_band_gap_eV": 3.93, "stable_charges": [0, -1], "further_charges_may_be_stable": true, "transition_levels": [{"charges": "0/-1", "above_valence_band_eV": 1.48, "below_conduction_band_eV": 2.45, "kind": "hole localised at the defect"}], "formation_energy_with_fermi_level_at_valence_band_top_eV": {"0": 2.62, "-1": 4.11}, "formation_energy_with_fermi_level_in_mid_gap_eV": 2.14, "growth_for_these_energies": {"favours_the_defect": "most", "chemical_potentials_from_elements_at_0_K_eV": {"Be": -1.58, "B": -1.73}, "in_equilibrium_with": ["the phases into which the crystal would decompose, in its place", "N₂ gas at 1000 K and 1 bar", "solid BN from the Materials Project", "solid Mg₃N₂ from the Materials Project", "solid MgBe₂N₂ from the Materials Project"]}, "unpaired_electrons": {"0": 1, "-1": 0}, "capture_of_a_carrier": {"charge_before": 0, "captures": "electron", "zero_phonon_line_eV": 2.45, "relaxation_energy_eV": 0.57, "mean_phonon_energy_meV": 69, "huang_rhys_factor": 8.2, "classical_barrier_to_nonradiative_capture_eV": 1.56, "emission_peak_if_radiative_eV": 1.88, "emission_width_at_300_K_eV": 0.5}}, "structure": {"cell": {"a": 9.347, "b": 13.526, "c": 11.18}, "sites": [["Mg", "8f", 0.2487, 0, 0], ["Mg", "8g", 0.25, 0.0657, 0.25], ["Mg", "8g", 0.25, 0.6452, 0.25], ["Mg", "8i", 0.2039, 0.25, 0.0252], ["B", "4e", 0, 0.25, 0.8463], ["B", "8h", 0, 0.0443, 0.6481], ["B", "8h", 0, 0.1138, 0.0994], ["N", "8i", 0.1425, 0.25, 0.8492], ["N", "16j", 0.1424, 0.0432, 0.65], ["N", "16j", 0.1431, 0.1152, 0.0972], ["I", "4e", 0, 0.25, 0.4031]], "relaxed_in": "r²SCAN", "starting_structure": "a measured one from the Crystallography Open Database"}, "ground_state": {"method": "r²SCAN", "program": "our DFT code", "energy_above_hull_meV_per_atom": 13, "magnetic_order": "none"}, "notes_on_the_results": {"notes": ["Charges from +1 to −1 were calculated, in a supercell of 96 atoms whose images lie 9.9 Å apart. There, at one mean-value k-point, away from Γ, VASP relaxed ten defect structures with PBEsol, and then, with r²SCAN, the best at each charge that the defect held. A relaxation stops, often at its first step in the second functional, once it is predicted to gain under 4 meV more in the first or 8 meV in the second, and that gain is counted. One that runs out of steps may have up to 50 meV left. The size correction (after Kumagai and Oba) uses a static permittivity of 5.2 to 7.2 by axis. Of three sites it is on the one that is lowest at a charge of −1, by 0.13 and 0.44 eV in PBEsol. Its other charges were started only there, and on another site its levels may differ.", "Aligned by the mean electrostatic potential, HSE06's valence-band top lies 0.57 eV below r²SCAN's, and its conduction-band bottom 0.19 eV above r²SCAN's, whose gap is 3.17 eV with the supercell's settings. These values leave out spin–orbit coupling, which hardly changes the ground state's gap. Unless it is said below, a deep level stays put while those edges move, so its depth changes by that edge's shift.", "At the level (0/−1) the hole is localised on and around one N (one with 1 Be and 3 Mg neighbours). Its energy is taken from the orbital that it empties, in the distorted cell with that orbital filled, since r²SCAN would spread it out, and moves with the valence-band top from r²SCAN to HSE06. It isn't known whether the defect can turn positive, since no starting structure put a second hole into the first one's distortion.", "At a charge of −1, it has 2 N at 1.51 Å, where B had 2 N at 1.34 Å. At a charge of 0 the defect has the localised hole. 42% of its orbital is on one N, with 29% on another N nearby. The first N's bond to Be, of 1.51 Å, hardly changes, and its 3 bonds to Mg, of 1.98 to 2.04 Å, lengthen by between 0.06 and 0.08 Å.", "These energies put the crystal 13 meV per atom above its competing phases of other formulas, which is within the functional's error, so it is taken as level with them, which narrows the chemical potentials' range or fixes them.", "At a charge of 0 the defect can capture an electron from the conduction-band bottom, which frees 2.45 eV. The atoms then move, by 1.7 amu^½ Å in mass-weighted distance, and give 0.57 eV to phonons, so the emission peaks at 1.88 eV. Of that relaxation, 0.23 eV is the correction for the cell's size, mostly for the ions' polarisation beyond it. The motion and its forces are only those within the cell. By the forces that set off that motion, the phonons' mean energy is 69 meV, and so the Huang–Rhys factor is 8.2. That makes the band 0.47 eV wide at half its height in the cold, and 0.50 eV at 300 K. The two states' parabolas cross 1.6 eV up, which is the classical barrier to capture without light. Any error in HSE06's gap passes into these energies. Stiff modes rule the phonons' mean energy, so the Huang–Rhys factor is a lower bound. In our tests in GaN, this method's emission peaks were 0.15 to 0.9 eV too low.", "By this method a hole also traps itself in the perfect crystal, by 0.33 eV, so no more than the rest of its depth binds it to the defect.", "I₂ and N₂ are taken as no richer than at 1000 K and 1 bar, and all else is at 0 K. The supercell's shape and volume were held, and the strain around this Be reaches its images, so the formation energies may be too high or too low.", "Only the nearest neighbours are listed, so longer bonds may be left out. HSE06 often makes so wide a gap too narrow, by a few tenths of an eV or, in the widest, by over 2 eV, so levels may lie further from one edge or both than is given, and one just inside the true gap may be missed. The edges' error also passes into the formation energies of charged states, and of those with a shallow or localised carrier."]}, "run_times": {"this_property": ["Our DFT code, HSE06 single point (48 atoms, 2×2×2 k-mesh): 2.1 min on 16 vCPUs (Intel Xeon).", "Our DFT code, r²SCAN single point with band energies (48 atoms, 3×3×3 k-mesh, bands at 4 k-points): 8 s on 16 vCPUs (AMD EPYC).", "Our DFT code, r²SCAN DFPT Γ-point phonons, permittivity and Born charges with their ground state (48 atoms, 16 k-points, further k-points of its own for the field's response): 1.8 min on 16 vCPUs (AMD EPYC).", "pydefect, finite-size charge corrections, 14 runs: 2 to 6 s each on 4 vCPUs (AMD EPYC), summing to 49 s.", "Its runs, timed or not, include those on the perfect crystal, and any on an element, but not those behind its hull of competing phases."]}}